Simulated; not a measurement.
{"formula": "Ta4Mo3Rh", "space_group": "Pmmm", "property": "optical response and colour of a metal", "method": {"name": "r²SCAN", "program": "dft", "known_error": "In our tests on 21 metals, its reflectance near 633 nm missed the measured one by 4 percentage points in the median, but by 19 to 28 in copper, TiN and AuAl₂, and in an earlier test by 38 in VN."}, "notes": ["The spectrum is that of independent particles, without local fields or spin–orbit coupling. The free electrons' damping isn't calculated, but taken as 0.1 eV. The transitions between bands are smeared by 0.1 eV, and their lifetimes, which would smooth peaks and dips, are left out.", "A reflectance is a flat surface's at normal incidence, and the colour is that of its mirror reflection in daylight. They and ε are means over polarisations. The film is free-standing and has that mean ε, and the sunlight is AM1.5G. The sphere is far smaller than the wavelength, and a value for a range is a mean over photon energy.", "The lowest plasmon is taken as the first energy at which ε₁ rises through zero with an ε₂ under 2, or under 5 if that zero is sharp. The strongest peak of energy loss can lie far higher. Over 8 eV ε₁ often grazes zero, so the plasmon can be many eV wide, and another zero could have counted. Its energy hasn't been tested against measurement."], "structure": {"cell": {"a": 3.215, "b": 4.531, "c": 9.023}, "sites": [["Ta", "1a", 0, 0, 0], ["Ta", "1c", 0, 0, 0.5], ["Ta", "2r", 0, 0.5, 0.2482], ["Mo", "1f", 0.5, 0.5, 0], ["Mo", "2s", 0.5, 0, 0.256], ["Rh", "1h", 0.5, 0.5, 0.5]], "relaxed_in": "r²SCAN", "starting_structure": "a calculated one from the Alexandria database"}, "values": {"unscreened_plasma_energy_of_free_electrons_eV": 4.99, "least_unscreened_plasma_energy_over_polarisations_eV": 4.7, "polarisation_of_plasmon_and_onset": "along a", "lowest_plasmon_eV": 23.35, "interband_onset_eV": null, "reflectance_percent": {"450 nm": 54, "550 nm": 63, "633 nm": 64, "650 nm": 64}, "permittivity_at_633_nm": {"ε1": -2.6, "ε2": 37}, "interband_ε2": {"0.5 eV": 76, "0.75 eV": 48, "1 eV": 41, "1.25 eV": 41, "1.5 eV": 37, "2 eV": 35, "3 eV": 18, "5 eV": 16}, "plasmonic_quality_−ε1/ε2_at_633_nm": 0.07, "colour_CIELAB": {"L*": 83, "a*": -2, "b*": 7, "C*": 7}, "sunlight_absorbed_by_an_opaque_piece_percent": 37, "daylight_through_a_10_nm_film_percent": 14, "width_of_hyperbolic_range_eV": 0.0, "absorption_of_a_small_sphere_in_water_um2_per_um3": {"400 to 700 nm": 11, "700 to 1350 nm": 3.6}, "mean_interband_ε2_from_800_to_2500_nm": 45}, "ground_state": {"method": "r²SCAN", "program": "dft", "energy_above_hull_meV_per_atom": 10, "magnetic_order": "none"}, "notes_on_the_results": {"notes": ["The free electrons' plasma energy is 4.99 eV (5.3 along a, 4.9 along b and 4.7 along c). The plasmon is given for light polarised along a, where the crystal conducts best. That polarisation's ε₁ first rises through zero at 1.54 eV, but with an ε₂ of 37 that is too damped to count as a plasmon. The lowest zero that is sharp, or has little loss, is the plasmon at 23.35 eV.", "For light polarised along a, the ε₂ of the transitions between bands is already over 1 at 0.3 eV, the lowest energy that is looked at, so no onset is given. A clear window, in which it stays under 1 just above the plasmon, is looked for only where the plasmon lies under 5 eV.", "The absorption of a small sphere of it in water has no strong, clear peak between 0.5 and 5 eV, but rises to 33 μm² per μm³ by 5 eV. The sphere's plasmon needs ε₁ near −3.5 and a small ε₂.", "From 2.67 eV to 3.32 eV, ε₁ is negative for one polarisation and positive for another, and that is the widest of several such stretches. But to count as hyperbolic it has to be larger in size than ε₂ in both, and no such range is 0.05 eV wide. Within that stretch it comes nearest at 3.03 eV, where ε is −1.6 + 17i along a, 1.6 + 17i along b and 1.8 + 18i along c."]}, "run_times": {"this_property": ["r²SCAN single point with independent-particle optics (8 atoms, 448 k-points, 80 empty bands, k·p interpolation between the k-points): 20 min on 4 vCPUs (AMD EPYC)."]}}